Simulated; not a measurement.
{"formula": "Ba2PrRuO6", "space_group": "Fm-3m", "property": "infrared spectrum", "method": {"name": "r²SCAN, from the harmonic vibrations at Γ and the Born charges, with those charges from Berry phases, and with the electronic permittivity in HSE06", "program": "our DFT code", "known_error": "In our tests of r²SCAN on 200 measured infrared and Raman lines of 41 crystals, half of the frequencies were within 1.6% and nine in ten within 7%, soft ones worst, but no intensity was compared with a measurement; none of those tests used our PAW files with 4f in the core or was on a magnet."}, "notes": ["In our tests HSE06's electronic permittivity was 5% below the measured one in MnO, and 7 to 25% below PBEsol+U's in four oxides.", "By symmetry, the optical modes are A1g + Eg + 2T2g, seen in Raman spectra alone; 4T1u, seen in infrared spectra alone; and T1g + T2u, seen in neither.", "Only a few kinds of bond are examined in naming a mode's motion, so it may also stretch others.", "The magnetic order has less symmetry than the atoms, and the modes are averaged over its domains, so any splitting that it causes is left out.", "The lines are at their harmonic, transverse frequencies, and a negative one is imaginary. Stability away from Γ wasn't calculated. Intensities are areas, averaged over directions and for a mole of the formula as it's written. A relative one has the largest as 100, and is null where symmetry forbids the line. Only the main shares of the kinetic energy are given.", "The remaining notes are on the crystal's structure and ground state.", "Pr is calculated as trivalent, with its 4f electrons held in the core, so their moment and levels are left out. Its PAW file is pslibrary's, regenerated with an added f projector that was set by agreement with VASP.", "Pr's filled 4f level can really lie above the anions' bands, and narrow the gap greatly.", "r²SCAN can choose the wrong magnetic order, or give one to a crystal that really has none."], "caution": "Some of these results are doubtful; see the notes after them.", "structure": {"cell": {"a": 8.554}, "sites": [["Ba", "8c", 0.25, 0.25, 0.25], ["Pr", "4a", 0, 0, 0], ["Ru", "4b", 0.5, 0.5, 0.5], ["O", "24e", 0.2719, 0, 0]], "relaxed_in": "r²SCAN", "starting_structure": "a calculated one from the Materials Project"}, "values": {"infrared_active_lines": 4, "strongest_line_cm-1": null, "as_calculated_for_the_unstable_structure": {"strongest_line_cm-1": 535, "its_intensity_km_per_mol": 8295, "total_intensity_km_per_mol": 13772, "highest_polar_longitudinal_frequency_cm-1": 724, "lines": [{"frequency_cm-1": -91, "symmetry": "T1g", "relative_intensity": null, "raman_active": false, "kinetic_energy": "O 100%", "motion": "turns RuO₆ groups"}, {"frequency_cm-1": 82, "symmetry": "T1u", "relative_intensity": 14, "raman_active": false, "kinetic_energy": "Ba 53%, O 24%"}, {"frequency_cm-1": 84, "symmetry": "T2g", "relative_intensity": null, "raman_active": true, "kinetic_energy": "Ba 99%"}, {"frequency_cm-1": 188, "symmetry": "T1u", "relative_intensity": 29, "raman_active": false, "kinetic_energy": "Pr 64%, O 30%"}, {"frequency_cm-1": 223, "symmetry": "T2u", "relative_intensity": null, "raman_active": false, "kinetic_energy": "O 100%", "motion": "bends RuO₆ groups"}, {"frequency_cm-1": 340, "symmetry": "T1u", "relative_intensity": 23, "raman_active": false, "kinetic_energy": "Ru 57%, O 39%", "motion": "bends RuO₆ groups"}, {"frequency_cm-1": 347, "symmetry": "T2g", "relative_intensity": null, "raman_active": true, "kinetic_energy": "O 99%", "motion": "bends RuO₆ groups"}, {"frequency_cm-1": 535, "symmetry": "T1u", "relative_intensity": 100, "raman_active": false, "kinetic_energy": "O 93%", "motion": "stretches Ru–O antisymmetrically"}, {"frequency_cm-1": 575, "symmetry": "Eg", "relative_intensity": null, "raman_active": true, "kinetic_energy": "O 100%", "motion": "stretches Ru–O antisymmetrically"}, {"frequency_cm-1": 775, "symmetry": "A1g", "relative_intensity": null, "raman_active": true, "kinetic_energy": "O 100%", "motion": "stretches Ru–O symmetrically"}]}}, "ground_state": {"method": "r²SCAN", "program": "our DFT code", "energy_above_hull_meV_per_atom": 0, "magnetic_order_without_4f_moments": "antiferromagnetic"}, "repeats": [{"of": "the infrared spectrum", "report": ["Where the record gives no value, any figure that this repeat has for it isn't a value either.", "The force constants were calculated again, by displacements in VASP with r²SCAN, on the first calculation's structure, with no atom relaxed again. The highest mode lies at 772 cm⁻¹. The lowest lies at 88i.", "The f projector that our DFT code uses for Pr was set by agreement with VASP, so the two codes aren't wholly independent here."]}], "notes_on_the_results": {"notes": ["No line or strength counts as a value, since the structure is unstable.", "The Born charges, as means over directions and each element's atoms, are 2.71 for Ba, 5.58 for Pr, 6.21 for Ru and −2.87 for O. A line's dipole needn't follow from the mean Born charges, since their principal values run from −5.08 to −1.77 for O. A flat surface's strongest phonon polariton, at which the permittivity is −1, lies at 693 cm⁻¹.", "An imaginary frequency means that in r²SCAN the crystal would distort along that vibration. Moving the atoms along the vibration at 91i cm⁻¹ would lower the space group to I4/m, R-3 or C2/m, or further, depending on how its components are combined.", "The remaining notes are on the crystal's structure and ground state.", "Without a U, the gap in r²SCAN of a compound with moments on an open d shell can be several times too narrow.", "The ground state leaves out spin–orbit coupling, which is strong on Ru, and can change or remove the moments, and with them the order and any gap."]}, "run_times": {"this_property": ["Our DFT code, r²SCAN finite-difference Γ-point phonons with their ground state (20 atoms, 72 k-points, spin-polarised): 6.2 min on 16 vCPUs (Intel Xeon).", "Our DFT code, r²SCAN single point with Berry-phase polarisation, 13 runs (20 atoms, 180 k-points, spin-polarised): 13 s to 2.0 min each on 16 vCPUs (Intel Xeon), summing to 9.7 min.", "Our DFT code, HSE06 single point (20 atoms, 36 k-points, spin-polarised): 3.5 min on 16 vCPUs (Intel Xeon).", "Our DFT code, HSE06 DFPT permittivity and Born charges with their ground state (20 atoms, 36 k-points, 144-point k-mesh for the field's response in a reduced basis, 2×2×2 k-mesh for the exact exchange in that response, spin-polarised): 1.7 h on 32 vCPUs (Intel Xeon).", "Together these used 59 vCPU-hours."]}}